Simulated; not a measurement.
{"formula": "Mg4PdGa2", "space_group": "Cmmm", "property": "orbital make-up of the electronic states", "method": {"name": "r²SCAN, with Löwdin's projections of the states", "program": "our DFT code", "known_error": "In our tests on 61 crystals, our DFT code and VASP agreed within 0.05 eV on a centre and 1 point on a share nine times in ten, but another choice of orbitals often changes a share by 10 to 60% of itself, and typically moves a centre by 0.1 eV, or by 0.3 for an early metal's d and 0.7 for a metal's p."}, "notes": ["Our DFT code projects the states on free atoms' orbitals, made orthogonal by Löwdin's method, and our own script averages over energy, so counts and shares are approximate.", "A shell's centre is the mean energy of the middle 80% of its filled states, over all its element's atoms, and its marks are the means around their 10% and 90% points. Its count includes its share of the bonds, so a formally empty shell has one too.", "Energies are from the Fermi level, and states are counted down to −12 eV, or −17 for Ga 4s and Ga 4p. A shell may have gaps between its marks, so its centre is a mean and needn't be a level. Weight in a distant band can pull a mark far out, and the centre too.", "Densities of states are of both spins, and are converged to about 5%, except beside narrow peaks and in dips. Those at the Fermi level are averaged over about 0.1 eV, so beside a steep edge they take in its tail.", "The rest of the states lies in shells that aren't named, such as most elements' outer s, or in no orbital, as between the atoms. Most metals' empty p shells aren't projected on, so their neighbours' counts and shares take in part of that weight."], "values": {"filled_shells": {"Pd 4d": {"electrons_per_atom": 9.5, "centre_eV": -3.65, "lower_mark_eV": -4.6, "upper_mark_eV": -2.5}, "Ga 4s": {"electrons_per_atom": 1.6, "centre_eV": -6.56, "lower_mark_eV": -8.7, "upper_mark_eV": -2.1}, "Ga 4p": {"electrons_per_atom": 3.3, "centre_eV": -2.8, "lower_mark_eV": -5.7, "upper_mark_eV": -0.6}}, "states_at_the_fermi_level_per_eV_per_atom": 0.26, "mean_states_per_eV_per_atom_in_ranges_from_the_fermi_level": {"−1.5 to 0 eV": 0.33, "−0.3 to 0 eV": 0.25, "0 to 0.3 eV": 0.27, "0 to 1.5 eV": 0.3}, "shares_at_the_fermi_level_percent": {"Ga 4p": 49, "Ga 4s": 9, "Pd 4d": 9, "the rest": 33}, "states_at_the_fermi_level_per_eV_per_atom_of_its_element": {"Pd 4d": 0.17, "Ga 4s": 0.084, "Ga 4p": 0.44}}, "structure": {"cell": {"a": 7.211, "b": 8.458, "c": 4.31}, "sites": [["Mg", "4e", 0.25, 0.25, 0], ["Mg", "4h", 0.2897, 0, 0.5], ["Pd", "2a", 0, 0, 0], ["Ga", "4j", 0, 0.2112, 0.5]], "relaxed_in": "r²SCAN", "starting_structure": "a calculated one from the Alexandria database"}, "ground_state": {"method": "r²SCAN", "program": "our DFT code", "energy_above_hull_meV_per_atom": 39, "magnetic_order": "none"}, "notes_on_the_results": {"notes": ["Within 1.5 eV of the Fermi level the density of states, per eV and atom and averaged over about 0.1 eV, is highest (0.45) at −0.95 eV. Within 1.5 eV of the Fermi level it is lowest (0.22) at −0.30 eV."]}, "run_times": {"this_property": ["Our DFT code, r²SCAN single point with density of states (7 atoms, 392 k-points, 2,160-point k-mesh for the density of states): 15 s on 16 vCPUs (AMD EPYC)."]}}